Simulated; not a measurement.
{"material": "amorphous SiO₂/largely crystalline HfO₂ with an oxide layer of 75% Ra and 25% Y", "family": "dipole layers between amorphous silica and largely crystalline hafnia", "design": {"dopant": "Ra", "codopant": "Y", "share": 25}, "added_cations_1e14_per_cm2": {"Ra": 5.44, "Y": 1.81}, "method": "Learned potentials made this structure. NEP89 quenched the two films, and PET-MAD relaxed them, and then, with every mass set to 25 u, melted the middle of the stack at 5000 K, held it at 3200 K for 4.5 ps, cooled it to 1400 K in 9 ps and then to 100 K, and relaxed it. r²SCAN at 500 eV (PAW, Γ point, dipole correction) then relaxed it for up to 12 steps, towards 0.12 eV/Å. Atoms tagged 0 stayed where the potentials put them, and those tagged 2 moved as one body. The undoped stacks' and crystalline oxides' values were calculated beforehand in the DFT code, with the same PAW files. A threshold shift is the vacuum step of a blank, which is the same stack with a layer of HfO₂, less this stack's.", "check_against_measurements": "This method missed its check: for six elements, differences between mean shifts were 0.32 V off, where 0.25 was allowed and predicting no change gives 0.44. That supports a large change's direction, and not its size. The other quantities are unchecked. No measured shift was compared for Ra. Measured with Y alone, in other stacks: −0.14 V for 0.1 nm of its oxide, and −0.22 V for 0.7 nm (Zheng et al., IEEE Transactions on Electron Devices, 2022).", "limits": "There is no silicon channel, gate metal or fixed charge, and the layer was put at the interface by hand. The potentials have no explicit long-range electrostatics. PET-MAD's energies favour large dipoles more than r²SCAN's do, so it probably exaggerates differences between layers. The slab's free faces can set its gap. The melt's height is fixed by an assumed volume for each oxide, which the added thickness mostly repeats.", "note": "This is one small glass. Its step scatters from glass to glass by 0.6 to 1.2 V, depending on the layer, so only the mean of many is a prediction. A state's shares are as the DFT code divides it among the atoms, and another division would give other shares.", "zero_of_the_shifts": "The blank only adds HfO₂ to HfO₂, which should shift nothing, yet its vacuum step lies 0.26 ± 0.05 V from that of the stack with no layer, for an unknown cause. So the zero of these shifts is unsure by about that much, and those from the blank were mostly more negative than the measured ones.", "threshold_shift_of_all_cells_V": {"mean": -0.952, "standard_error": 0.089, "cells": 128, "mean_from_the_stack_with_no_layer": -0.687}, "r2SCAN": {"vacuum_step_hafnia_less_silica_eV": -0.345, "slab_gap_eV": 4.076, "highest_filled_state_shares": {"O": 0.94, "Si": 0.0, "Hf": 0.04, "Y": 0.0, "Ra": 0.01}, "lowest_empty_state_shares": {"O": 0.66, "Si": 0.2, "Hf": 0.02, "Y": 0.07, "Ra": 0.05}, "threshold_shift_V": -1.484, "largest_force_left_eV_per_angstrom": 0.1, "dopants": {"Ra": {"effective_coordination_number": 5.79, "oxygen_bond_angstrom": 2.777, "share_of_its_oxygens_on_Si": 0.31, "share_of_its_oxygens_on_Hf": 0.81}, "Y": {"effective_coordination_number": 4.2, "oxygen_bond_angstrom": 2.192, "share_of_its_oxygens_on_Si": 0.56, "share_of_its_oxygens_on_Hf": 0.44}}, "Si_O_Si_bridges": 43, "oxygens_on_one_Si": 10, "O_O_bonds": 0}, "structure_from_the_learned_potentials": {"cell_angstrom": [10.5, 10.5, 30.0], "elements": "O O Si O O Si O O O O Si Si O Si O O Si Si Si O Si O O O Si Si O O O O Si Si O O O O Si O O O O O Si O Si Si O Si O O O O Si O O O O O O O O Si O Si Si Si O O Si O O O O O Hf O O O O O O Hf Hf Hf Hf O Hf Hf O O O O O O O Hf O Hf O O O O O O Hf O Hf Hf O O Hf O Hf O O O O O Hf Hf Hf O O Hf O O O Hf O O O Hf Hf O O Hf O O O O Hf Hf O O O Y Ra Ra Ra Y O O Ra O O O O O Ra Ra O", "tags": "10011100110111100111001010010100011010000001010000110001011001111111010121122121211112211111222221211221122211222122111111112222111221221211222211111111111111111", "positions_angstrom": [[8.291, 3.871, 13.213], [4.109, 6.675, 7.455], [1.584, 4.051, 7.978], [8.614, 8.886, 12.214], [5.989, 3.824, 11.021], [9.286, 5.075, 12.724], [2.352, 7.379, 5.701], [8.678, 5.124, 7.595], [5.528, 2.763, 8.861], [8.079, 3.673, 9.483], [1.629, 8.667, 6.422], [6.955, 3.198, 13.855], [9.678, 0.624, 11.52], [1.396, 8.35, 9.696], [0.877, 10.282, 13.375], [1.655, 8.47, 8.048], [7.398, 9.168, 8.511], [1.121, 5.255, 10.781], [8.057, 7.727, 13.202], [3.941, 2.737, 12.174], [3.836, 0.393, 6.28], [2.869, 3.189, 7.51], [10.15, 4.866, 11.322], [0.127, 3.354, 7.814], [2.555, 2.891, 11.233], [7.943, 5.652, 6.231], [7.91, 9.407, 5.411], [10.406, 8.929, 10.135], [6.96, 10.434, 7.591], [2.549, 9.063, 10.485], [5.672, 6.67, 7.874], [6.789, 10.482, 5.97], [5.194, 10.15, 5.73], [6.466, 7.83, 13.529], [1.32, 6.744, 10.257], [5.534, 3.272, 6.636], [9.203, 9.669, 10.926], [0.074, 8.82, 5.934], [6.182, 8.06, 8.57], [6.534, 6.389, 6.543], [7.602, 4.289, 5.359], [2.514, 9.981, 6.028], [3.943, 3.288, 6.28], [5.19, 1.095, 10.582], [9.007, 8.393, 6.137], [5.06, 7.575, 14.354], [3.984, 0.674, 7.885], [2.973, 6.073, 6.449], [8.116, 2.613, 7.261], [3.692, 1.853, 5.526], [4.428, 9.061, 14.652], [1.574, 4.241, 9.586], [9.042, 3.619, 8.109], [3.614, 4.779, 5.626], [7.008, 1.477, 5.326], [2.231, 4.456, 11.809], [8.846, 6.849, 5.584], [3.074, 2.228, 9.848], [10.283, 2.224, 13.731], [8.65, 8.45, 7.735], [5.913, 5.393, 8.842], [4.425, 1.616, 9.15], [5.818, 4.284, 14.138], [0.25, 1.117, 12.67], [5.466, 2.394, 11.587], [6.451, 3.98, 9.463], [8.323, 6.332, 12.427], [4.02, 6.577, 13.65], [7.038, 2.917, 6.095], [7.915, 9.756, 9.92], [1.665, 5.462, 7.2], [6.409, 2.0, 12.801], [0.511, 6.002, 24.668], [4.275, 9.023, 20.977], [2.639, 3.946, 20.406], [8.151, 7.743, 22.659], [5.431, 0.748, 22.854], [2.226, 5.904, 20.193], [8.196, 2.491, 24.614], [2.208, 8.443, 16.144], [0.506, 2.502, 24.673], [1.179, 9.102, 17.826], [9.745, 7.83, 20.375], [0.332, 3.707, 15.094], [4.257, 8.875, 16.805], [0.504, 9.505, 24.674], [6.904, 4.243, 24.241], [2.722, 7.825, 20.463], [9.418, 9.736, 21.106], [1.395, 0.451, 18.591], [2.278, 4.174, 15.526], [5.067, 6.072, 20.966], [8.152, 4.24, 22.656], [8.196, 9.488, 24.62], [5.431, 4.248, 22.851], [1.653, 7.753, 24.245], [0.181, 0.75, 22.857], [0.445, 0.714, 20.349], [2.901, 7.759, 22.658], [5.133, 2.469, 17.401], [0.944, 1.972, 16.122], [8.151, 0.74, 22.661], [5.431, 7.751, 22.853], [9.548, 2.186, 21.064], [5.418, 1.294, 15.931], [0.179, 7.752, 22.858], [4.316, 2.498, 23.14], [6.902, 7.743, 24.244], [3.891, 2.193, 14.962], [3.004, 8.403, 18.522], [1.651, 0.753, 24.248], [8.201, 5.987, 24.614], [9.567, 2.497, 23.143], [4.46, 3.212, 20.804], [5.755, 2.496, 24.668], [2.947, 9.504, 24.619], [6.945, 4.938, 19.192], [1.602, 2.335, 20.637], [6.3, 4.23, 20.85], [6.054, 7.957, 20.313], [2.726, 2.322, 16.7], [10.431, 7.668, 18.518], [7.918, 7.604, 19.696], [7.953, 0.791, 20.592], [2.902, 4.251, 22.655], [2.952, 6.003, 24.609], [2.949, 2.506, 24.617], [9.569, 5.997, 23.142], [9.269, 0.708, 19.065], [6.846, 2.399, 20.351], [9.586, 3.976, 16.502], [9.565, 9.5, 23.146], [6.9, 0.743, 24.246], [6.592, 9.914, 20.247], [5.758, 5.996, 24.665], [4.319, 6.0, 23.137], [3.583, 0.36, 16.859], [0.181, 4.248, 22.857], [6.067, 10.025, 16.673], [1.189, 9.05, 20.431], [1.656, 4.25, 24.243], [4.314, 9.5, 23.144], [5.754, 9.496, 24.672], [2.902, 0.757, 22.662], [8.952, 7.84, 14.532], [0.549, 8.571, 14.687], [3.488, 10.116, 12.452], [9.549, 4.277, 19.167], [7.87, 7.897, 17.021], [3.718, 4.421, 13.849], [9.766, 6.019, 21.074], [7.093, 2.226, 15.154], [9.057, 1.232, 16.591], [1.48, 1.855, 11.813], [2.735, 3.5, 18.408], [5.313, 7.154, 15.929], [10.43, 5.305, 13.845], [10.242, 9.44, 16.396], [4.364, 0.812, 19.54], [4.856, 5.157, 17.652], [5.434, 7.918, 18.459]]}, "structure_after_r2SCAN": {"cell_angstrom": [10.5, 10.5, 30.0], "elements": "O O Si O O Si O O O O Si Si O Si O O Si Si Si O Si O O O Si Si O O O O Si Si O O O O Si O O O O O Si O Si Si O Si O O O O Si O O O O O O O O Si O Si Si Si O O Si O O O O O Hf O O O O O O Hf Hf Hf Hf O Hf Hf O O O O O O O Hf O Hf O O O O O O Hf O Hf Hf O O Hf O Hf O O O O O Hf Hf Hf O O Hf O O O Hf O O O Hf Hf O O Hf O O O O Hf Hf O O O Y Ra Ra Ra Y O O Ra O O O O O Ra Ra O", "tags": "10011100110111100111001010010100011010000001010000110001011001111111010121122121211112211111222221211221122211222122111111112222111221221211222211111111111111111", "positions_angstrom": [[8.587, 3.432, 13.097], [4.109, 6.675, 7.455], [1.584, 4.051, 7.978], [8.67, 8.501, 12.096], [6.011, 3.738, 11.042], [9.557, 4.715, 12.824], [2.352, 7.379, 5.701], [8.678, 5.124, 7.595], [5.484, 2.79, 8.848], [8.067, 3.669, 9.47], [1.629, 8.667, 6.422], [7.272, 2.77, 13.795], [9.83, 0.318, 11.711], [1.5, 8.291, 9.722], [1.223, 9.96, 13.396], [1.655, 8.47, 8.048], [7.398, 9.168, 8.511], [1.307, 5.164, 10.823], [8.373, 7.466, 13.307], [4.104, 2.494, 12.27], [3.836, 0.393, 6.28], [2.869, 3.189, 7.51], [10.356, 4.729, 11.371], [0.127, 3.354, 7.814], [2.69, 2.692, 11.394], [7.943, 5.652, 6.231], [7.91, 9.407, 5.411], [10.483, 8.798, 10.105], [6.96, 10.434, 7.591], [2.671, 9.051, 10.432], [5.672, 6.67, 7.874], [6.789, 10.482, 5.97], [5.194, 10.15, 5.73], [6.813, 7.578, 13.741], [1.495, 6.699, 10.382], [5.534, 3.272, 6.636], [9.281, 9.462, 10.96], [0.074, 8.82, 5.934], [6.182, 8.06, 8.57], [6.534, 6.389, 6.543], [7.602, 4.289, 5.359], [2.514, 9.981, 6.028], [3.943, 3.288, 6.28], [5.262, 1.013, 10.491], [9.007, 8.393, 6.137], [5.383, 7.291, 14.496], [3.984, 0.674, 7.885], [2.973, 6.073, 6.449], [8.116, 2.613, 7.261], [3.692, 1.853, 5.526], [4.712, 8.765, 14.748], [1.646, 4.283, 9.533], [9.042, 3.619, 8.109], [3.614, 4.779, 5.626], [7.008, 1.477, 5.326], [2.419, 4.285, 11.789], [8.846, 6.849, 5.584], [3.096, 2.182, 9.914], [10.501, 1.769, 13.992], [8.65, 8.45, 7.735], [5.913, 5.393, 8.842], [4.425, 1.604, 9.16], [6.185, 3.88, 14.192], [0.47, 0.785, 12.817], [5.598, 2.248, 11.558], [6.434, 3.972, 9.483], [8.569, 5.976, 12.719], [4.409, 6.25, 13.752], [7.038, 2.917, 6.095], [8.002, 9.694, 9.923], [1.665, 5.462, 7.2], [6.633, 1.728, 12.631], [0.988, 5.706, 24.847], [4.747, 8.733, 21.153], [3.138, 3.648, 20.568], [8.628, 7.448, 22.838], [5.908, 0.452, 23.033], [2.749, 5.612, 20.373], [8.673, 2.196, 24.793], [2.595, 8.16, 16.346], [0.983, 2.206, 24.852], [1.607, 8.816, 18.026], [10.2, 7.51, 20.539], [0.684, 3.3, 15.267], [4.688, 8.56, 16.974], [0.981, 9.209, 24.853], [7.381, 3.947, 24.42], [3.202, 7.544, 20.624], [9.901, 9.439, 21.285], [1.917, 0.172, 18.802], [2.635, 3.838, 15.685], [5.586, 5.782, 21.15], [8.628, 3.945, 22.835], [8.673, 9.192, 24.799], [5.908, 3.952, 23.03], [2.13, 7.458, 24.424], [0.658, 0.454, 23.036], [0.928, 0.434, 20.529], [3.378, 7.463, 22.837], [5.631, 2.177, 17.432], [1.313, 1.631, 16.34], [8.628, 0.444, 22.84], [5.908, 7.455, 23.032], [10.015, 1.891, 21.273], [5.763, 0.941, 15.999], [0.656, 7.457, 23.037], [4.792, 2.203, 23.319], [7.379, 7.448, 24.423], [4.206, 1.832, 15.055], [3.469, 8.14, 18.698], [2.128, 0.457, 24.427], [8.678, 5.692, 24.793], [10.044, 2.201, 23.322], [4.946, 2.939, 20.972], [6.232, 2.2, 24.847], [3.424, 9.208, 24.798], [7.476, 4.627, 19.392], [2.044, 2.088, 20.837], [6.828, 3.927, 21.034], [6.525, 7.668, 20.436], [3.107, 1.98, 16.864], [10.892, 7.332, 18.687], [8.392, 7.378, 19.83], [8.439, 0.491, 20.769], [3.379, 3.955, 22.834], [3.429, 5.707, 24.788], [3.426, 2.21, 24.796], [10.046, 5.701, 23.321], [9.778, 0.48, 19.252], [7.317, 2.083, 20.537], [9.94, 3.667, 16.632], [10.042, 9.204, 23.325], [7.377, 0.447, 24.424], [7.066, 9.628, 20.426], [6.235, 5.701, 24.844], [4.796, 5.704, 23.316], [4.009, 0.058, 17.003], [0.658, 3.952, 23.036], [6.47, 9.702, 16.785], [1.643, 8.734, 20.578], [2.133, 3.954, 24.422], [4.791, 9.204, 23.323], [6.231, 9.2, 24.851], [3.379, 0.461, 22.841], [9.392, 7.725, 14.523], [0.969, 8.392, 14.881], [3.847, 9.852, 12.478], [10.132, 3.885, 19.329], [8.335, 7.51, 17.153], [4.09, 4.114, 14.042], [10.203, 5.708, 21.247], [7.431, 1.709, 15.008], [9.296, 0.877, 16.744], [1.621, 1.664, 11.971], [3.217, 3.169, 18.579], [5.634, 6.85, 16.059], [10.724, 4.806, 13.928], [10.65, 9.163, 16.62], [4.875, 0.544, 19.705], [5.345, 4.828, 17.829], [5.904, 7.603, 18.604]]}, "run_times": ["melt and quench of 2 cells with the learned potential PET-MAD, 64 runs (161 atoms): 4,298 to 8,013 s each on 4 vCPUs (AMD EPYC).", "r²SCAN relaxation, 128 runs (161 atoms): 317 to 2,439 s each on 16 vCPUs (AMD EPYC, Intel Xeon).", "HSE06 single point, 4 runs (161 atoms): 705 to 939 s each on 16 vCPUs (AMD EPYC, Intel Xeon)."]}